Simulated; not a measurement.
{"formula": "ErHg", "space_group": "Pm-3m", "property": "relaxed structure and formation energy", "method": {"name": "r²SCAN", "program": "our DFT code", "known_error": "On compounds of trivalent lanthanides with 4f in the core in our tests, it missed measured volumes by 1.5% and five formation enthalpies by 0.1 eV per atom on average. Its competing phases and elements may have used one too. Put on one zero, their energies agreed within 0.13 meV per atom in nine of ten, but about one magnetic run in fifty ended in another state."}, "notes": ["A learned potential took the relaxation's first steps, and DFT finished it. No distortion of lower symmetry was looked for, except any that an order of spins or orbitals brings, so the crystal may be unstable against one.", "The values with spin–orbit coupling rest on a further run, with no atom moved. All the others leave it out. In our tests on six compounds, our DFT code and VASP differed by 0.01 eV per atom on average in the coupling's effect on the formation energy. The coupling's change in the states at the Fermi level is from a coarse mesh of k-points, which in our tests left it up to 0.06 per eV per atom off.", "The hull is built from a list of measured and predicted phases of these elements, in the same method. Most of those were relaxed by a learned potential and then loosely by DFT, which in a few left the potential's cell as it was.", "The states at the Fermi level are averaged over about 0.1 eV.", "Our list of phases has no other structure of this formula, so none was compared.", "Er is calculated as trivalent, with its 4f electrons held in the core, so their moment and levels are left out. Its PAW file is pslibrary's, regenerated with an added f projector that was set by agreement with VASP.", "Its values with spin–orbit coupling are our DFT code's without it, plus the changes that VASP finds in r²SCAN, since our DFT code can't add it with our PAW files that hold 4f electrons in the core."], "structure": {"cell": {"a": 3.655}, "sites": [["Er", "1a", 0, 0, 0], ["Hg", "1b", 0.5, 0.5, 0.5]], "relaxed_in": "r²SCAN", "before_relaxation": {"source": "a measured one from the Crystallography Open Database", "space_group": "Pm-3m", "cell": {"a": 3.645}, "sites": [["Er", "1a", 0, 0, 0], ["Hg", "1b", 0.5, 0.5, 0.5]]}}, "values": {"formation_energy_eV_per_atom": -0.574, "energy_above_hull_meV_per_atom": 0, "band_gap_eV": 0.0, "states_at_fermi_level_per_eV_per_atom": 0.61, "unenhanced_sommerfeld_coefficient_mJ_per_K2_per_mol_of_atoms": 1.43, "density_g_per_cm3": 12.51, "volume_Å3_per_atom": 24.42, "magnetic_order_without_4f_moments": "none", "formation_energy_with_spin_orbit_eV_per_atom": -0.601, "band_gap_with_spin_orbit_eV": 0.0, "states_at_fermi_level_with_spin_orbit_per_eV_per_atom": 0.62, "dimensions_of_bonding": 3, "is_polar": false, "nearest_neighbours_Å": {"Er–Hg": 3.17}, "neighbours": {"Er": "8 Hg at 3.17 Å and 6 Er at 3.66 Å", "Hg": "8 Er at 3.17 Å [cube]"}, "shortest_distances_of_other_pairs_Å": {"Hg–Hg": 3.66}, "lowest_mixture_of_other_formulas": [{"formula": "Er3Hg4", "space_group": "R-3", "share_of_atoms": 0.7, "formation_energy_eV_per_atom": -0.543, "structure_is_by_analogy": true}, {"formula": "Er2Hg", "space_group": "Pnma", "share_of_atoms": 0.3, "formation_energy_eV_per_atom": -0.463, "structure_is_from": "OQMD"}], "energy_above_that_mixture_meV_per_atom": -55}, "measured": ["Measured at an unlisted temperature: a = 3.645 Å (Iandelli and Palenzona, Journal of the Less-Common Metals 9, 1, 1965; COD 1524575). The relaxed volume is 0.8% larger.", "Measured: volume 24.21 Å³/atom (diffraction)."], "notes_on_the_results": {"notes": ["The formation energy is relative to hcp Er (with weak ferromagnetic 5d moments in r²SCAN; another order or stacking of that metal may lie slightly lower) and solid Hg.", "The relaxed crystal is itself among the listed phases, one from the Materials Project, and the Materials Project or the COD lists a sample in its space group.", "Formation energies here have false steps from one lanthanide to the next. The energy above the hull mostly cancels these steps. These calculations overstate the lanthanides' contraction. In our r²SCAN tests against measured cells, insulators' volumes were typically 2% too large with Pr or Nd and 1 to 2% too small with Dy to Tm, against 0.5% too large with Y, La or Lu.", "No lower state came from starting with parallel or opposed spins.", "In r²SCAN the crystal came out without moments, but a metal with much Er can have a lower state with weak 5d moments, as the element has. Its formation energy, and any height above the hull, would then be slightly too high."]}, "run_times": {"relaxation_and_ground_state": ["Our DFT code, r²SCAN single point, 8 runs: from 5 s (2 atoms, 1,024 k-points, light settings) to 12 s (4 atoms, 512 k-points, spin-polarised, light settings) on 4 vCPUs, summing to 59 s.", "Our DFT code, r²SCAN relaxation, 2 runs (2 atoms): 12 s (2,048 k-points, 5 steps) and 15 s (4,394 k-points, 4 steps) on 4 vCPUs.", "Our DFT code, r²SCAN single point with band energies (2 atoms, 11×11×11 k-mesh, bands at 176 k-points): 6 s on 4 vCPUs (AMD EPYC)."]}}